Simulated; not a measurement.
{"step": "Zr(CH3O)(MeCp)(CH3)* → Zr(CH3O)(MeCp)* + CH3*", "abbreviations": {"MeCp": "methylcyclopentadienyl, C6H7"}, "face": "ZrSi₂(021)", "about": "Part of a network of reactions for the thermal atomic layer deposition of ZrSi2 on itself. The slab was cut from the crystal at rev-vdW-DF2's lattice (a = 3.698, b = 14.789, c = 3.674 Å), and is 8.9 Å thick, with its lowest 56% of atoms held and Si outermost. In rev-vdW-DF2 it had the lowest surface energy, by only 2.8%, of 36 endings of 9 low-index faces that aren't polar, each in its smallest cell, at chemical potentials midway between those of the film's equilibria with its two neighbouring solids. In rev-vdW-DF2's tests of this slab with Cl, CO and an adatom, a finer k-mesh than the energies' moved an energy of adsorption by up to 0.02 eV (1.3%), a wider cell (where the site was the same) by 0.03 eV (2.3%), and more held layers by 0.10 eV (7.1%), where the percentages are of those energies' mean size. By rev-vdW-DF2's static energies this ending would take up more Si even at the film's Si-poor limit, so a lone fragment here binds to a face that would probably be partly covered.", "method": "Plane-wave PAW DFT in our DFT code. rev-vdW-DF2 made the structures and vibrations, from starts that learned potentials proposed, and r²SCAN+rVV10, optB88-vdW and RPBE are single points on those structures. optB88-vdW is close kin to rev-vdW-DF2, so their agreement shows little, and RPBE has no dispersion, so it binds large fragments too weakly. A star marks what is adsorbed. Each fragment is alone in its cell on a clean face, where a film that grows is crowded and rough. Energies are electronic, with no zero-point energy unless they say so. The slab is Zr30Si60, with its lowest 50 atoms held, in a cell of 1.53 nm² by 27.5 Å, with a dipole correction. Its k-mesh is 2×2 shifted for structures and 2×2 shifted for energies, which are extrapolated from a Gaussian smearing of 0.2 eV. Each energy had a search for lower electronic states. rev-vdW-DF2's also tested for a magnet, and the other methods have spin only where it found one. Wavenumbers are with the slab held still, so by the reduced mass the stretch of a bond to one of its atoms is too low, by up to about half where that atom is much the lighter. Reactants and products are each at their lowest found, and apart, from runs that aren't among those timed here. Atoms count as bonded within 1.22 times the sum of their covalent radii plus 0.1 Å, and hollows of different stacking aren't told apart.", "search": "The learned potential PET-MAD began 18 scans and 40 guesses with the bonds half made, and refined the lowest, which it also tried at 24 other places. Another learned potential climbed from 32 copies of the lowest tops. DFT tried 2 of the lowest paths, and a lower one may exist. Moves between sites and conformers are taken to be faster than the step. One calculator jumped between all these structures, which is the likely cause of any warning on its trajectory's energy.", "known_errors": ["Against 15 barriers of small molecules on Ru, Rh, Ir and NiAl, derived from measurements (three are those of functionals that match molecular beams, one of them RPBE), the mean absolute error was 0.41 eV (46% of the mean size) in rev-vdW-DF2, 0.50 (55%) in r²SCAN+rVV10, 0.35 (39%) in optB88-vdW and 0.16 (18%) in RPBE. On average rev-vdW-DF2 put the 7 from the gas 0.56 eV (77%) too low, the 5 splittings on the surface 0.29 eV (31%) too low and the 3 recombinations 0.28 eV (22%) too high. In rev-vdW-DF2, 29 differences between them of over 0.2 eV (0.87 on average) were 58% off, and 86% had the right sign. So rev-vdW-DF2 missed our pass mark (0.2 eV and 25%, with differences under 50% off and 85% right in sign). RPBE met it. Trends between faces are barely tested. No measured case had a halogen, a precursor or a large ligand, or was on Mo or a silicide.", "In all 26 whole reactions that were checked against tabulated enthalpies (of metal halides, carbonyls and RuO₄), all four methods put the way from the gaseous precursor to the film too far uphill, by a mean 1.6 to 1.9 eV a molecule (47% to 57% of the mean size). Their spread doesn't show this error, and how it's shared among the steps is unknown.", "A random 162 steps were searched again on PET-MAD alone, about three times as hard and from another seed. In rev-vdW-DF2 its top was over 0.1 eV lower (about 14% of a typical barrier) in 24, and that much higher in 11. Only 10 of the lower ones were converged saddles that lead to the products, and those were at most 0.5 eV lower.", "As a test of the program alone, VASP made r²SCAN+rVV10 single points on the same structures for 1099 steps of smaller fragments without spin. Its barriers differed from our DFT code's by a mean 0.004 eV (0.6% of their mean size), and by at most 0.03."], "outcome": "The top is a saddle that was converged on DFT's forces, with a negative curvature along its mode. DFT relaxations from its two sides gave the structures before and after it. Those could stop at 0.05 eV/Å, so either may be a shelf and no true minimum. It's the highest point of a path of several stages, not all of which DFT followed. The reactants are still whole on both sides of this saddle, so it only changes how they're bound. This stage only stretches the bond past its limit, and the step then ends over a later saddle, 0.03 eV lower in rev-vdW-DF2.", "top_above_the_reactants_eV": {"rev-vdW-DF2": 0.3, "r²SCAN+rVV10": 0.24, "optB88-vdW": 0.35, "RPBE": 0.29, "range": "0.11 eV, 37% of their mean size (0.11 eV without RPBE)"}, "reaction_energy_eV": {"rev-vdW-DF2": -1.06, "r²SCAN+rVV10": -1.17, "optB88-vdW": -1.0, "RPBE": -1.17, "range": "0.17 eV, 15% of their mean size (0.17 eV without RPBE)", "signs": "agree"}, "rates": {"about": "By transition-state theory, at kT/h over the highest in free energy of the top and the two sides, with no tunnelling, diffusion or count of equivalent paths. Where two fragments meet, a constant is per site, and is to be multiplied by both coverages. The adsorbate's atoms vibrate harmonically on a rigid slab, with imaginary modes and those under 50 cm⁻¹ raised to that, which understates the entropy of what is loosely bound.", "°C": [200, 300, 400], "forward": {"rev-vdW-DF2_zero_point_change_to_the_top_eV": 0.02, "rev-vdW-DF2_prefactor_over_the_top_at_300_°C_per_s": "2.6e+12", "log10_rate_constant_per_s": {"rev-vdW-DF2": [9.0, 9.6, 10.0], "r²SCAN+rVV10": [9.7, 10.2, 10.5], "optB88-vdW": [8.4, 9.1, 9.6], "RPBE": [9.2, 9.7, 10.1], "range": [1.3, 1.1, 0.9], "range_without_RPBE": [1.3, 1.1, 0.9]}}, "backward": {"rev-vdW-DF2_zero_point_change_to_the_top_eV": -0.01, "rev-vdW-DF2_prefactor_over_the_top_at_300_°C_per_s": "2.1e+12", "log10_rate_constant_per_s": {"rev-vdW-DF2": [-2.1, 0.4, 2.2], "r²SCAN+rVV10": [-2.6, 0.0, 1.8], "optB88-vdW": [-2.0, 0.5, 2.3], "RPBE": [-3.1, -0.4, 1.5], "range": [1.1, 0.9, 0.8], "range_without_RPBE": [0.6, 0.5, 0.5]}}}, "in_rev-vdW-DF2": {"apart": {"Zr(CH3O)(MeCp)(CH3)*": "Zr to 3 Si and 3 Zr; C to 1 Zr; H to 1 Zr; O to 1 Zr", "Zr(CH3O)(MeCp)*": "Zr to 3 Si and 3 Zr; O to 1 Zr", "CH3*": "C to 1 Si and 1 Zr; H to 1 Zr"}, "along_the_path": {"before": {"eV_against_the_top_on_the_structures_mesh": -0.05, "parting_Zr1–C2_Å": 2.59, "bonded": "Zr to 3 Si and 3 Zr; C to 1 Si; O to 1 Zr"}, "top": {"eV_against_the_top_on_the_structures_mesh": 0.0, "parting_Zr1–C2_Å": 2.69, "bonded": "Zr to 3 Si and 3 Zr; C to 1 Si; O to 1 Zr"}, "after": {"eV_against_the_top_on_the_structures_mesh": -0.04, "parting_Zr1–C2_Å": 2.9, "bonded": "Zr to 3 Si and 3 Zr; C to 1 Si; O to 1 Zr"}}, "at_the_top": {"bonds_to_the_slab_Å": {"Zr1–Si(s)": [2.57, 2.85, 3.06], "Zr1–Zr(s)": [3.39, 3.52, 3.77], "C2–Si(s)": [1.98], "O23–Zr(s)": [2.34]}, "own_bonds_Å": {"Zr1–C2": 2.69, "Zr1–C10": 2.56, "C6–C10": 1.5, "Zr1–C11": 2.53, "C10–C11": 1.43, "Zr1–C13": 2.53, "C11–C13": 1.42, "Zr1–C15": 2.52, "C13–C15": 1.42, "Zr1–C17": 2.52, "C10–C17": 1.42, "C15–C17": 1.42, "Zr1–O23": 2.08, "C19–O23": 1.42}, "bader_charge_e": -0.08, "bader_charges_e": {"Zr1": 1.72, "C2": -0.73, "C6": 0.04, "C10": -0.13, "C11": -0.15, "C13": -0.14, "C15": -0.18, "C17": -0.18, "C19": 0.49, "O23": -1.18}, "work_function_eV": {"clean": 4.93, "with_it": 3.84}, "d_band_centre_of_the_bonded_atoms_when_clean_eV": 1.3, "largest_move_of_a_slab_atom_Å": 0.26, "wavenumbers_cm-1": "64i 57 59 73 97 106 113 130 142 179 194 195 218 250 261 265 291 312 328 345 428 452 596 601 624 648 716 790 803 831 846 892 921 962 1010 1017 1024 1040 1053 1113 1135 1210 1219 1233 1340 1365 1370 1377 1380 1396 1407 1421 1427 1434 1453 1474 2848 2890 2895 2942 2959 2976 2981 2991 3018 3076 3115 3132 3145", "structure_Å": "Zr1 0.00 0.00 1.15; C2 1.85 -1.94 1.39; H3 2.84 -2.41 1.28; H4 1.22 -2.59 2.02; H5 2.08 -1.00 1.94; C6 1.03 -0.70 4.55; H7 2.08 -0.91 4.30; H8 1.00 -0.35 5.59; H9 0.48 -1.65 4.52; C10 0.43 0.34 3.65; C11 -0.95 0.58 3.42; H12 -1.77 -0.01 3.83; C13 -1.09 1.75 2.63; H14 -2.02 2.20 2.31; C15 0.21 2.22 2.33; H16 0.45 3.13 1.78; C17 1.15 1.35 2.95; H18 2.24 1.45 2.92; C19 -1.85 -2.30 2.37; H20 -2.79 -1.77 2.61; H21 -2.10 -3.34 2.13; H22 -1.19 -2.28 3.24; O23 -1.22 -1.69 1.25; Si(s) 0.27 0.02 -1.89; Zr(s) -1.56 -2.08 -1.04; Zr(s) 0.22 2.69 -1.10; Zr(s) 2.98 0.24 -1.16; Si(s) 1.27 -1.94 -0.50; Si(s) -1.77 0.78 -0.54"}}, "notes": ["Whatever has over nine atoms other than H is in a wider cell than the rest. Each energy is taken against its own cell's clean slab."], "run_times": ["a search for a fragment's poses with the learned potential PET-MAD (113 atoms): 1,226 s on 16 vCPUs (AMD EPYC).", "a search for a step's saddles with the learned potential PET-MAD (113 atoms): 1,316 s on 16 vCPUs (Intel Xeon).", "rev-vdW-DF2 search for a saddle and its ends in our DFT code, with the learned potential PET-MAD choosing the steps, 3 runs (113 atoms): 864 to 2,612 s each on 16 vCPUs (AMD EPYC, Intel Xeon).", "rev-vdW-DF2 relaxation of a slab in our DFT code (90 atoms): 52 s on 16 vCPUs (AMD EPYC).", "rev-vdW-DF2 single point on a slab in our DFT code, with a search for lower electronic states, 3 runs (90 to 113 atoms): 38 to 236 s each on 16 vCPUs (AMD EPYC, Intel Xeon).", "r²SCAN+rVV10 single point on a slab in our DFT code, with a search for lower electronic states, 2 runs (90 to 113 atoms): 114 to 129 s each on 16 vCPUs (AMD EPYC).", "optB88-vdW single point on a slab in our DFT code, with a search for lower electronic states, 2 runs (90 to 113 atoms): 39 to 42 s each on 16 vCPUs (AMD EPYC, Intel Xeon).", "RPBE single point on a slab in our DFT code, with a search for lower electronic states, 2 runs (90 to 113 atoms): 24 to 39 s each on 16 vCPUs (AMD EPYC).", "searches for saddles and their ends with a learned potential, and not DFT (113 atoms): 35 s on one shared H100.", "rev-vdW-DF2 force constants of an adsorbate by finite differences in our DFT code, 4 runs (113 atoms): 929 to 1,418 s each on 16 vCPUs (AMD EPYC, Intel Xeon)."]}